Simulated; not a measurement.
{"subject": "GaSb with O on 6.25% of the Sb sites (1.1×10²¹ cm⁻³)", "series": ["Dopants on 6.25% of the Sb sites of GaSb (1.1×10²¹ cm⁻³)", "O on Sb in GaSb"], "host": {"name": "GaSb", "space_group": "F-43m", "conventional_vectors_ang": {"a": [0.0, 0.0, -6.105], "b": [0.0, 6.105, 0.0], "c": [6.105, 0.0, 0.0]}, "about": "Its lattice was relaxed beforehand in our DFT code, with r²SCAN+rVV10.", "conduction_edge_at": "Γ", "valence_edge_at": "Γ"}, "cell": {"about": "One neutral dopant in a periodic cell with the undoped lattice, so the dopants form an ordered array, all of them substitutional, with no pairs, clusters or compensating defects. It doesn't show whether so much can be dissolved, or how much of it would be active in a real sample. In particular, one neutral dopant can't form a negative DX centre by taking another's electron.", "formula": "Ga16Sb15O", "nearest_dopants_apart_ang": 10.6, "vectors_ang": [[-6.105, 6.105, 6.105], [6.105, -6.105, 6.105], [6.105, 6.105, -6.105]]}, "structure": {"method": "r²SCAN in VASP 6.6.1 (our patched build), on a k-mesh of 3×3×3, through Γ, with our own optimiser. PBEsol first relaxed 6 starts with no symmetry in a cell of 64 atoms: the dopant on its site, with its neighbours moved out or in, with a bond broken in either of two ways, and shaken. r²SCAN then relaxed the lowest few there, each with the symmetry that it nearly had, and the best once more with no symmetry and a bond stretched. The lowest, and up to three others that might be lower at this concentration, were then relaxed in this cell. A form with less symmetry is taken only if it's lower by about 0.03 eV. In r²SCAN, a dopant whose valence differs from the replaced atom's began with a moment, and unless one is given lost it, or was lower without it. A hybrid's own relaxation, which wasn't run, might trap a carrier that this leaves free.", "site": "Sb site, beside 4 Ga", "point_group": "3m", "keeps_the_site's_symmetry": false, "dopant's_move_ang": 0.53, "bonds_ang": ["Ga 2.015", "Ga 2.015", "Ga 2.015", "Ga 3.424"], "the_replaced_atom's_bonds_ang": ["Ga 2.643", "Ga 2.643", "Ga 2.643", "Ga 2.643"], "atoms_near_the_dopant_ang": ["O 0.000 0.000 0.000", "Ga -1.451 -0.989 -0.989", "Ga 0.989 1.451 -0.989", "Ga 0.989 -0.989 1.451", "Ga -1.977 1.977 1.977", "Sb -0.294 -2.707 -2.707", "Sb 2.707 0.294 -2.707", "Sb 2.707 -2.707 0.294"], "other_forms": [{"energy_over_it_eV": 0.11, "site": "Sb site, beside 4 Ga", "point_group": "-43m", "keeps_the_site's_symmetry": true, "dopant's_move_ang": 0.0, "bonds_ang": ["Ga 2.184", "Ga 2.184", "Ga 2.184", "Ga 2.184"]}], "notes": ["Another site or form lies close, and the other methods might prefer it."]}, "lattice_strain": {"method": "r²SCAN in VASP 6.6.1 (our patched build): the doped cell's stress, less the undoped cell's and corrected for the plane waves' cutoff and the forces left on its atoms, over the host's stiffness. This is the strain that would free the cell, to first order, averaged over the dopant's orientations. It includes the free carriers' own effect. The bands below are at the undoped lattice, and the gap's further change is the undoped host's under this strain, in r²SCAN.", "known_error": "Against measured lattices, for 17 dopants in Si, Ge, diamond, GaAs, GaSb and two oxides, the median error in the strain over the dopants' density was 0.25 Å³, or 9%, with every sign right, which passed our check. In those oxides, Nb's in SrTiO₃ was 1% too large, and Sn's in In₂O₃ 37% too small. It has no layered host.", "mean_linear_strain_percent": -0.88, "linear_strain_over_the_dopants'_density_ang3": -8.01, "gap's_further_change_eV": 0.201}, "bands": {"method": "Each method is a self-consistent run in VASP 6.6.1 (our patched build) on the structure above, with a Gaussian smearing of 0.08 eV and no spin–orbit coupling. Our own script unfolds its orbitals by projecting them on the host's Bloch states. A doped cell's band edge is where most of the weight of the host's edge state has gone, so the dopant's own states may lie in the gap beyond it. Where the dopant splits degenerate states, an edge or valley is the mean of those that fold onto one k-point of the cell. Changes are from the same cell with no dopant, and an edge's own shift is against the mean potential at the cores of the host's atoms beyond the dopant's neighbours. A share on an atom is that of the weight within all the atoms' spheres. Carriers count as free where over half of their orbital (or 35%, if that gives a whole number of them) lies on the host's few states nearest the edge, or nearly all on its nearest dozen, and the edge itself holds some. Two filled orbitals that share one such state evenly count as one. The plane waves reach 430 eV, with the PAW files Ga_d_GW, O_GW and Sb_GW. Levels are from the doped cell's valence edge, and their ranges are over the k-points that were run. The dopant's own are the states with over a quarter of their weight on it, within the energies that were looked at. For these levels, an edge that isn't well defined is taken as the undoped cell's, aligned by the potential at the cores, or, in a cell with no free carriers or partly filled band, as its lowest empty level, if that is higher.", "known_error": "Which of a dopant's carriers are bound, and its own levels, weren't checked against measurements, and one dopant in a cell can't be a mixture of charge states. Mo on 6.25% of In₂O₃'s In sites has no free electrons here in HSE06, though measured Mo-doped films have 2 to 5×10²⁰ cm⁻³. In our tests on F in ZnO and Al in Si, a cutoff of 620 eV with finer grids moved the meta-GGAs' change of gap, Fermi level and mass by at most 1%. For Al in 54 atoms of Si, a finer k-mesh moved HSE06's by 3%, 1% and under 1%. The array's shape matters. For 147 dopants in two shapes of cell, scaled to one concentration, r²SCAN's change of gap differed by a median of 0.012 eV (28% of it), and for one in ten by over 0.04 eV, or more than its own size. ", "HSE06, a screened hybrid": {"k_mesh": "2×2×2, shifted off Γ", "spin": "It was run without spin.", "outcome": "The dopant mixes so strongly with the host's conduction band that its electrons are neither clearly free nor clearly bound, so they are given no number, Fermi level or mass.", "undoped_gap_eV": 0.838, "conduction_edge": {"note": "It isn't well defined, since the dopant spreads its weight over levels that lie well apart.", "split_between": [{"shift_eV": -1.151, "weight_percent": 50}, {"shift_eV": 0.672, "weight_percent": 25}, {"shift_eV": 1.157, "weight_percent": 15}]}, "valence_edge": {"shift_eV": -0.193, "weight_kept_percent": 77, "on_the_dopant_percent": 1.5}, "next_valleys": [{"band": "conduction", "at": "L", "from_the_edge_when_undoped_eV": 0.178, "change_eV": null}, {"band": "conduction", "at": "0.81 of the way from Γ to X", "from_the_edge_when_undoped_eV": 0.527, "change_eV": null}], "impurity_bands_in_the_gap": [{"range_at_its_few_k_points_eV": [0.0, 1.04], "on_the_dopant_percent": 5, "on_its_neighbours_percent": 31, "can_hold_electrons": 2}], "energies_looked_at_eV": [-1.1, 4.3], "notes": ["Its k-mesh is too coarse to give a wide band's mean level or filling, and may part one such band into several entries."]}, "r²SCAN, a meta-GGA": {"k_mesh": "6×6×6, shifted off Γ", "spin": "It was run without spin.", "outcome": "The dopant mixes so strongly with the host's conduction band that its electrons are neither clearly free nor clearly bound, so they are given no number, Fermi level or mass.", "conduction_edge": {"note": "It isn't well defined, since the dopant spreads its weight over levels that lie well apart.", "split_between": [{"shift_eV": -1.056, "weight_percent": 52}, {"shift_eV": 0.701, "weight_percent": 26}, {"shift_eV": 1.148, "weight_percent": 14}]}, "valence_edge": {"shift_eV": -0.208, "weight_kept_percent": 74, "on_the_dopant_percent": 1.8}, "next_valleys": [{"band": "conduction", "at": "L", "from_the_edge_when_undoped_eV": 0.195, "change_eV": null}, {"band": "conduction", "at": "0.81 of the way from Γ to X", "from_the_edge_when_undoped_eV": 0.559, "change_eV": null}], "impurity_bands_in_the_gap": [{"mean_eV": 0.55, "range_eV": [0.01, 0.8], "filled_percent": 50, "on_the_dopant_percent": 5, "on_its_neighbours_percent": 28, "can_hold_electrons": 2}], "energies_looked_at_eV": [-1.1, 3.8]}, "TASK, a meta-GGA made for band gaps": {"k_mesh": "6×6×6, shifted off Γ", "spin": "It was run without spin.", "outcome": "The dopant mixes so strongly with the host's conduction band that its electrons are neither clearly free nor clearly bound, so they are given no number, Fermi level or mass.", "conduction_edge": {"note": "It isn't well defined, since the dopant spreads its weight over levels that lie well apart.", "split_between": [{"shift_eV": -1.123, "weight_percent": 53}, {"shift_eV": 0.839, "weight_percent": 28}, {"shift_eV": 1.19, "weight_percent": 10}]}, "valence_edge": {"shift_eV": -0.22, "weight_kept_percent": 74, "on_the_dopant_percent": 1.7}, "next_valleys": [{"band": "conduction", "at": "L", "from_the_edge_when_undoped_eV": 0.225, "change_eV": null}, {"band": "conduction", "at": "0.81 of the way from Γ to X", "from_the_edge_when_undoped_eV": 0.683, "change_eV": null}], "impurity_bands_in_the_gap": [{"mean_eV": 0.87, "range_eV": [0.01, 1.13], "filled_percent": 50, "on_the_dopant_percent": 5, "on_its_neighbours_percent": 29, "can_hold_electrons": 2}], "energies_looked_at_eV": [-1.2, 4.4]}, "LAK, a meta-GGA made for gaps and bonding": {"k_mesh": "6×6×6, shifted off Γ", "spin": "It was run without spin.", "outcome": "The dopant mixes so strongly with the host's conduction band that its electrons are neither clearly free nor clearly bound, so they are given no number, Fermi level or mass.", "conduction_edge": {"note": "It isn't well defined, since the dopant spreads its weight over levels that lie well apart.", "split_between": [{"shift_eV": -1.128, "weight_percent": 49}, {"shift_eV": 0.616, "weight_percent": 26}, {"shift_eV": 1.063, "weight_percent": 16}]}, "valence_edge": {"shift_eV": -0.197, "weight_kept_percent": 75, "on_the_dopant_percent": 1.8}, "next_valleys": [{"band": "conduction", "at": "L", "from_the_edge_when_undoped_eV": 0.132, "change_eV": null}, {"band": "conduction", "at": "0.81 of the way from Γ to X", "from_the_edge_when_undoped_eV": 0.467, "change_eV": null}], "impurity_bands_in_the_gap": [{"mean_eV": 0.65, "range_eV": [0.0, 0.87], "filled_percent": 50, "on_the_dopant_percent": 5, "on_its_neighbours_percent": 29, "can_hold_electrons": 2}], "energies_looked_at_eV": [-1.1, 3.9]}}, "run_times": ["PBEsol relaxation of a doped cell in VASP, 6 runs (64 atoms): 152 to 383 s each on 16 vCPUs (AMD EPYC).", "r²SCAN relaxation of a doped cell in VASP, 4 runs (64 atoms): 1,405 to 8,202 s each on 32 vCPUs (AMD EPYC, Intel Xeon).", "r²SCAN relaxation of a doped cell in VASP, 2 runs (32 atoms): 738 to 1,228 s each on 16 vCPUs (AMD EPYC).", "r²SCAN bands of the doped cell in VASP (32 atoms): 820 s on 32 vCPUs (AMD EPYC).", "r²SCAN stress of the doped cell in VASP (32 atoms): 1,548 s on 32 vCPUs (AMD EPYC).", "r²SCAN stress of the undoped cell in VASP (32 atoms): 718 s on 16 vCPUs (AMD EPYC).", "r²SCAN bands of the undoped cell in VASP (32 atoms): 676 s on 32 vCPUs (AMD EPYC).", "TASK bands of the doped cell in VASP (32 atoms): 1,096 s on 32 vCPUs (AMD EPYC).", "TASK bands of the undoped cell in VASP (32 atoms): 543 s on 32 vCPUs (Intel Xeon).", "LAK bands of the doped cell in VASP (32 atoms): 983 s on 32 vCPUs (AMD EPYC).", "LAK bands of the undoped cell in VASP (32 atoms): 513 s on 32 vCPUs (AMD EPYC).", "HSE06 bands of the doped cell in VASP (32 atoms): 2,228 s on 32 vCPUs (AMD EPYC).", "HSE06 bands of the undoped cell in VASP (32 atoms): 2,772 s on 32 vCPUs (Intel Xeon)."]}